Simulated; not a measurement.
{"formula": "Zr2Ti4Co3C3", "space_group": "C2/c", "property": "relaxed structure and formation energy", "method": {"name": "r²SCAN", "program": "dft", "known_error": "On magnetic metals in our tests, it missed measured formation enthalpies by 0.08 eV per atom and volumes by 2% on average. Its competing phases and elements may have used any of our builds. Put on one zero, their energies agreed within 0.13 meV per atom in nine of ten, but about one magnetic run in fifty ended in another state."}, "notes": ["A learned potential took the relaxation's first steps, and DFT finished it. No distortion of lower symmetry was looked for, except any that an order of spins or orbitals brings, so the crystal may be unstable against one.", "The hull is built from a list of measured and predicted phases of these elements, in the same method. Most of those were relaxed by a learned potential and then loosely by DFT, which in a few left the potential's cell as it was.", "In our tests the cohesive energies of 22 transition metals missed by 0.4 eV per atom on average, and a compound carries its elements' errors in proportion.", "The states at the Fermi level are averaged over about 0.1 eV.", "A label such as Ti1 counts that element's sites, in the structure's order.", "Our list of phases has no other structure of this formula, so none was compared.", "r²SCAN puts the magnetic metals Cr, Fe and Co too low in energy beside many of their compounds, so one that has been made can seem unstable, most of all where that element is among its competing phases. In our tests, the formation energies of CoSb, Co₂P, Zr₂Co, HfCo₂, FeGe, FeSi and Cr₃Si lay about 0.1 to 0.2 eV per atom above measured ones, but those of Pt's alloys with Cr or Fe (CrPt₃, FePt, FePt₃ and Fe₃Pt) lay about as far below.", "r²SCAN can give a metal moments that are too large, or that the real one lacks, and can choose the wrong order."], "values": {"formation_energy_eV_per_atom": -0.586, "energy_above_hull_meV_per_atom": 120, "cohesive_energy_eV_per_atom": 6.18, "band_gap_eV": 0.0, "states_at_fermi_level_per_eV_per_atom": 0.51, "unenhanced_sommerfeld_coefficient_mJ_per_K2_per_mol_of_atoms": 1.19, "density_g_per_cm3": 6.2, "volume_Å3_per_atom": 13.1, "magnetic_order": "antiferromagnetic", "kind_of_order_is_decided_in_this_method": true, "net_moment_μB_per_formula_unit": 0.0, "dimensions_of_bonding": 3, "is_polar": false, "nearest_neighbours_Å": {"Ti–C": 2.1, "Zr–C": 2.3, "Ti–Co": 2.54}, "neighbours": {"Zr": "3 C (2 at 2.30 and 1 at 2.31 Å), 8 Ti at 3.08 to 3.13 Å, 6 Co at 3.16 to 3.20 Å and 2 Zr at 3.39 and 3.46 Å", "Ti1 and Ti2": "3 C at 2.10 to 2.12 Å, 3 Co at 2.54 to 2.56 Å, 5 Ti at 2.90 to 3.10 Å and 4 Zr at 3.08 to 3.13 Å", "Co1 and Co2": "4 Ti at 2.54 to 2.56 Å, 4 Co at 2.67 to 2.68 Å and 4 Zr at 3.16 to 3.20 Å", "C1 and C2": "4 Ti at 2.10 to 2.12 Å and 2 Zr at 2.30 to 2.31 Å [CTi₄Zr₂ octahedron, angles 86 to 95°]"}, "lowest_mixture_of_other_formulas": [{"formula": "TiCo", "space_group": "Pm-3m", "share_of_atoms": 0.452, "formation_energy_eV_per_atom": -0.408, "structure_is_from": "the Materials Project"}, {"formula": "ZrC", "space_group": "Fm-3m", "share_of_atoms": 0.321, "formation_energy_eV_per_atom": -1.003, "structure_is_from": "the Materials Project"}, {"formula": "Ti6C5", "space_group": "C2/m", "share_of_atoms": 0.197, "formation_energy_eV_per_atom": -0.984, "structure_is_from": "Alexandria"}, {"formula": "Zr6Co23", "space_group": "Fm-3m", "share_of_atoms": 0.031, "formation_energy_eV_per_atom": -0.195, "structure_is_from": "the Materials Project"}], "energy_above_that_mixture_meV_per_atom": 120}, "structure": {"cell": {"a": 9.264, "b": 5.344, "c": 13.083, "beta": 103.9}, "sites": [["Zr", "8f", 0.0435, 0.0824, 0.886], ["Ti", "8f", 0.1135, 0.4132, 0.0894], ["Ti", "8f", 0.2215, 0.4183, 0.4106], ["Co", "4e", 0, 0.4172, 0.25], ["Co", "8f", 0.2501, 0.3341, 0.7502], ["C", "4c", 0.25, 0.25, 0], ["C", "8f", 0.0841, 0.2523, 0.4999]], "relaxed_in": "r²SCAN", "before_relaxation": {"source": "a calculated one from the Open Quantum Materials Database", "space_group": "C2/c", "cell": {"a": 9.238, "b": 5.332, "c": 12.944, "beta": 103.74}, "sites": [["Zr", "8f", 0.0436, 0.0826, 0.8829], ["Ti", "8f", 0.1135, 0.4134, 0.0913], ["Ti", "8f", 0.2212, 0.4177, 0.4088], ["Co", "4e", 0, 0.4173, 0.25], ["Co", "8f", 0.2499, 0.334, 0.7502], ["C", "4c", 0.25, 0.25, 0], ["C", "8f", 0.0837, 0.2511, 0.5]]}}, "notes_on_the_results": {"notes": ["Through its 3 C, Zr shares edges with 1 Zr and 2 Ti, and corners with 1 Zr (Zr–C–Zr 180°) and 8 Ti. Through its 3 C, each Ti shares edges with 1 Zr and 2 Ti, and corners with 4 Zr and 5 Ti (Ti–C–Ti 93 to 180°). That count leaves out Co.", "The formation energy is relative to ω-Zr (lower in r²SCAN than its usual form), ω-Ti (lower in r²SCAN than its usual form), ferromagnetic fcc Co (lower in r²SCAN than its usual form) and graphite."]}, "run_times": {"relaxation_and_ground_state": ["The learned potential PET-OMat, first guess at the structure, which DFT may not use (24 atoms): 14 s on 4 vCPUs (AMD EPYC).", "r²SCAN single point, 23 runs: from 9 s (24 atoms, 120 k-points, light settings) to 6.3 min (24 atoms, 120 k-points, spin-polarised, light settings) on 16 vCPUs, summing to 41 min.", "r²SCAN relaxation, 3 runs (24 atoms, 144 k-points, spin-polarised): from 69 s (6 steps) to 3.1 min (7 steps) on 16 vCPUs (Intel Xeon), summing to 5.7 min.", "r²SCAN single point with band energies (24 atoms, 288 k-points, bands at 219 k-points, spin-polarised): 3.9 min on 16 vCPUs (Intel Xeon).", "Together these used 13 vCPU-hours."]}}